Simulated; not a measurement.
{"formula": "C26H34N4", "space_group": "P-1", "property": "effective masses", "method": {"name": "r²SCAN+rVV10 without spin–orbit coupling or phonons, as the bare bands' conductivity masses, averaged over each edge's carriers at 300 K", "program": "The DFT code and BoltzTraP2 26.3.1", "known_error": "We have no test on crystals of molecules, whose masses depend strongly on the functional, and whose real carriers often hop as small polarons."}, "notes": ["A carrier's mass is the harmonic mean over directions.", "The distance to the next band is the least at one k-point, among the states within 0.1 eV of the edge.", "Values are capped at 50 mₑ. A heavier mass is only rough, and the interpolation's noise can make it far too light.", "Coordinates of k are in the reciprocal axes of the conventional cell."], "caution": "The crystal's structure or ground state is in some doubt; see the notes after the results.", "values": {"electron_mass_mₑ": 2.5, "electron_masses_by_direction_mₑ": {"at 5° from the normal to the bc plane": 0.96, "at 4° from b": 6.6, "normal to the ab plane": "over 50"}, "electron_density_of_states_mass_mₑ": 3.6, "effective_density_of_conduction_states_at_300_K_per_cm3": 1.7e+20, "conduction_bottom_at": "zone-boundary point k = (0.5, 0.5, 0)", "distance_to_the_next_conduction_band_eV": 1.57, "hole_mass_mₑ": 2.1, "hole_masses_by_direction_mₑ": {"at 10° from [1−10]": 1.3, "at 22° from a": 1.5, "normal to the ab plane": "over 50"}, "hole_density_of_states_mass_mₑ": 2.6, "effective_density_of_valence_states_at_300_K_per_cm3": 1e+20, "valence_top_at": "zone-boundary point k = (0.5, 0.5, 0)", "distance_to_the_next_valence_band_eV": 0.15}, "structure": {"cell": {"a": 5.193, "b": 8.115, "c": 12.139, "alpha": 79.33, "beta": 88.1, "gamma": 89.44}, "sites": [["C", "2i", 0.0079, 0.0906, 0.2235], ["C", "2i", 0.0444, 0.6134, 0.8101], ["C", "2i", 0.0632, 0.3779, 0.4319], ["C", "2i", 0.1285, 0.2437, 0.3646], ["C", "2i", 0.1428, 0.649, 0.4886], ["C", "2i", 0.1776, 0.9212, 0.8684], ["C", "2i", 0.2065, 0.5268, 0.4193], ["C", "2i", 0.2307, 0.6249, 0.9015], ["C", "2i", 0.2924, 0.798, 0.4734], ["C", "2i", 0.351, 0.7793, 0.0411], ["C", "2i", 0.4147, 0.5638, 0.3392], ["C", "2i", 0.4521, 0.2892, 0.6746], ["C", "2i", 0.4859, 0.8299, 0.3934], ["H", "2i", 0.0008, 0.0235, 0.7124], ["H", "2i", 0.091, 0.5053, 0.7712], ["H", "2i", 0.1518, 0.4057, 0.1517], ["H", "2i", 0.1269, 0.0282, 0.9082], ["H", "2i", 0.1245, 0.1216, 0.4205], ["H", "2i", 0.207, 0.1, 0.1875], ["H", "2i", 0.2201, 0.5104, 0.9653], ["H", "2i", 0.2519, 0.8869, 0.5279], ["H", "2i", 0.3358, 0.6673, 0.1063], ["H", "2i", 0.3272, 0.2574, 0.3299], ["H", "2i", 0.2964, 0.2643, 0.7373], ["H", "2i", 0.3741, 0.9432, 0.8307], ["H", "2i", 0.3059, 0.8883, 0.0793], ["H", "2i", 0.4298, 0.6345, 0.8653], ["H", "2i", 0.4088, 0.053, 0.6185], ["H", "2i", 0.4693, 0.4728, 0.2879], ["H", "2i", 0.4471, 0.2094, 0.9913], ["N", "2i", 0.0537, 0.7651, 0.7242], ["N", "2i", 0.1705, 0.7689, 0.9538]], "relaxed_in": "r²SCAN+rVV10", "starting_structure": "a measured one from the Crystallography Open Database"}, "ground_state": {"method": "r²SCAN+rVV10", "program": "dft", "energy_above_hull_meV_per_atom": 144, "magnetic_order": "none"}, "notes_on_the_results": {"notes": ["Electrons, whose edge lies at the zone-boundary point k = (0.5, 0.5, 0): 0.96 mₑ at 5° from the normal to the bc plane, 6.59 at 4° from b and 410 normal to the ab plane, with a harmonic mean of 2.51. Their density-of-states mass, with all bands and valleys, is 3.62 mₑ. At the edge's own wavevector, the next band lies 1.69 eV higher. Among the states within 0.1 eV of the edge, that vertical distance falls to about 1.57 eV.", "Holes, whose edge lies at the zone-boundary point k = (0.5, 0.5, 0): 1.29 mₑ at 10° from [1−10], 1.52 at 22° from a and 170 normal to the ab plane, with a harmonic mean of 2.09. Their density-of-states mass, with all bands and valleys, is 2.59 mₑ. At the edge's own wavevector, the next band lies 0.27 eV lower. Among the states within 0.1 eV of the edge, that vertical distance falls to about 0.15 eV.", "The remaining notes are on the crystal's structure and ground state.", "Its volume ends 5% smaller than in the measured structure from which it began. The calculation leaves out thermal and zero-point expansion.", "In our tests on crystals of molecules, so narrow a gap in r²SCAN+rVV10 was typically 25 to 40% narrower than HSE06's, which may itself be too narrow."]}, "run_times": {"this_property": ["r²SCAN+rVV10 single point with band energies, 5 runs (64 atoms, 24 k-points): from 9 s (bands at 61 k-points) to 46 s (bands at 320 k-points) on 16 vCPUs, summing to 2.1 min.", "BoltzTraP2, band interpolation and Boltzmann transport (64 atoms, 4 bands, 533 irreducible k-points): 5 s on 4 vCPUs (Intel Xeon).", "Together these used 34 vCPU-minutes."]}}